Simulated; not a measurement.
{"material": "amorphous Al₆₇Ge₃₃ oxide", "family": "silicate glasses and oxynitrides", "design": {"base": "Al", "second": "Ge", "second_percent": 33, "third": null, "third_percent": 0, "fourth": null, "fourth_percent": 0, "nitrogen": 0}, "nominal_atomic_percent": {"Al": 25.14, "Ge": 12.38, "O": 62.48}, "method": "One cell of this glass, which learned potentials quenched from the melt and DFT then relaxed. One cell's values scatter about the glass's. Springs kept the hot anions from pairing. So fast a quench leaves more disorder than a real glass has, and the composition may really crystallise or unmix. VASP then calculated the cells in r²SCAN+rVV10 at one k-point, without spin. A cell counts as relaxed if no force is over 0.15 eV/Å. A learned potential proposes how the ions follow a strain or a field, and directions in which it slides are pinned. That can leave one cell's modulus a fifth too high. The moduli are Voigt's averages, an upper bound. Neighbours are counted within 1.32 times the cation's usual distance to its three nearest anions, and their means are over the cations. The mean bond length averages each kind of bond's median. The formation energy is from the elements' crystals and molecules, whose runs had their own cutoff and k-meshes, with no correction. The electrons' responses are plain r²SCAN's. The spectrum is of independent electrons on a finer mesh, with the empty bands raised by HSE06's shift. Tauc's line is fitted where α is 30,000 to 200,000 per cm, and no gap is given where it ends well below the cells' lowest transitions. The index is at 633 nm, from ε∞ in a finite field, with that spectrum's dispersion.", "check_against_measurements": {"summary": "Against measurements on dense films and bulk glasses of oxides and oxynitrides, this method's mean error, and its root-mean-square error in a change, were: density 1% low and 5% (45 cases); Young's modulus 18% low and 21% (29 cases); index 1% high and 3% (34 cases); dielectric constant κ 3% low and 37% (76 cases); Tauc gap 13% low and 23% (31 cases, and 1 with no value). Over amorphous materials of all sorts, they were 1% high and 2% for 50 bond lengths, and 1% high and 13% for 53 coordination numbers. No formation energy or thermal conductivity was compared.", "properties": {"density": {"bar": "met", "least_change_taken_as_resolved": "12%"}, "Young's modulus": {"bar": "missed, with an error in a change of 21% (23% among films), against a bar of 11% and 64% for predicting no change", "least_change_taken_as_resolved": "26%"}, "refractive index": {"bar": "missed, with an error in a change of 4.1% among films, against a bar of 3.5% and 19% for predicting no change", "least_change_taken_as_resolved": "7%"}, "dielectric constant κ": {"bar": "missed, with an error in a change of 37% (45% among films), against a bar of 15% and 90% for predicting no change", "least_change_taken_as_resolved": "45%"}, "Tauc gap": {"bar": "missed, with an error in a change of 23%, against a bar of 9% and 39% for predicting no change", "least_change_taken_as_resolved": "26%"}, "mean bond length": {"bar": "missed, with an error in a change of 2.7% among films, against a bar of 2% and 22% for predicting no change", "least_change_taken_as_resolved": "4%"}, "mean coordination number": {"bar": "missed, with an error in a change of 13% (15% among films), against a bar of 10% and 69% for predicting no change", "least_change_taken_as_resolved": "17%"}}}, "atoms_in_the_cell": {"Al": 26, "Ge": 12, "O": 63}, "density_g_per_cm3": 3.71, "youngs_modulus_gpa": 142.038, "mean_coordination": 4.658, "mean_bond_length_angstrom": 1.812, "formation_energy_ev_per_atom": -2.679, "static_dielectric_constant": 8.637, "refractive_index": 1.715, "tauc_gap_ev": 4.786, "bulk_modulus_gpa": 98.883, "shear_modulus_gpa": 56.338, "electronic_dielectric_constant": 2.891, "hse06_gap_between_levels_at_gamma_ev": 4.74, "failures": [], "structure_from_the_learned_potential": {"cubic_cell_side_angstrom": 10.551, "positions_angstrom": {"Al": [[4.57, 10.285, 8.23], [5.711, 6.324, 1.088], [1.274, 6.736, 8.678], [6.174, 8.973, 10.189], [8.839, 9.914, 0.093], [5.439, 1.933, 6.956], [4.279, 0.382, 0.715], [6.91, 1.535, 9.63], [8.973, 5.206, 8.017], [10.138, 1.93, 8.69], [9.031, 2.196, 0.764], [10.043, 0.939, 2.919], [0.789, 3.849, 6.973], [3.919, 8.551, 2.265], [1.252, 0.465, 0.637], [8.273, 7.746, 6.294], [2.513, 9.126, 5.417], [0.199, 4.756, 10.255], [9.898, 3.764, 3.842], [8.133, 2.71, 6.788], [2.302, 4.028, 4.675], [4.243, 7.599, 7.764], [2.792, 2.212, 8.94], [5.514, 9.349, 5.584], [3.701, 4.859, 7.57], [6.366, 7.118, 3.907]], "Ge": [[10.028, 10.524, 6.108], [5.986, 3.296, 1.622], [1.979, 7.154, 3.708], [9.325, 6.744, 3.584], [7.367, 2.254, 4.155], [1.286, 9.696, 8.482], [3.383, 4.472, 0.224], [0.788, 7.803, 1.058], [6.562, 10.456, 2.508], [6.06, 5.027, 6.221], [2.68, 1.038, 3.44], [8.393, 7.32, 9.748]], "O": [[9.556, 8.189, 0.387], [1.253, 2.515, 8.103], [9.18, 6.597, 5.321], [8.411, 6.928, 7.906], [5.541, 1.127, 1.777], [5.313, 8.637, 8.642], [7.858, 7.455, 3.049], [6.779, 1.953, 5.742], [4.358, 3.199, 0.982], [2.798, 1.188, 10.459], [2.908, 6.503, 8.179], [7.925, 0.782, 3.305], [0.935, 6.45, 10.435], [0.433, 8.205, 8.447], [1.714, 4.093, 0.421], [3.993, 8.643, 6.343], [7.256, 2.55, 0.559], [6.605, 7.931, 5.579], [2.447, 4.375, 6.443], [0.197, 7.623, 2.821], [8.604, 1.042, 9.773], [3.511, 3.87, 9.049], [9.536, 2.616, 2.493], [9.366, 1.248, 7.134], [2.988, 9.524, 8.639], [6.822, 2.313, 8.107], [2.413, 7.49, 1.906], [3.353, 8.342, 3.952], [3.983, 1.464, 7.923], [8.831, 9.338, 6.152], [3.39, 10.456, 2.253], [2.358, 5.475, 3.753], [4.939, 3.688, 6.609], [1.219, 1.085, 2.374], [7.899, 9.069, 9.359], [4.219, 5.959, 0.235], [0.582, 3.659, 5.105], [5.253, 7.275, 2.515], [6.753, 7.225, 10.517], [6.109, 5.514, 4.598], [5.567, 0.083, 6.761], [1.314, 7.832, 5.216], [9.737, 5.199, 2.938], [6.115, 3.057, 3.35], [2.808, 0.234, 4.944], [10.069, 3.066, 10.206], [5.554, 0.378, 9.754], [10.362, 0.563, 4.538], [3.01, 2.701, 3.794], [8.648, 3.158, 4.924], [1.1, 10.127, 6.748], [9.539, 3.511, 7.623], [0.47, 0.441, 9.406], [1.401, 9.3, 0.436], [6.564, 4.911, 1.515], [5.075, 6.055, 7.289], [9.802, 0.441, 1.209], [4.721, 9.151, 0.752], [9.025, 5.548, 9.844], [5.744, 9.648, 3.81], [7.568, 4.583, 6.974], [0.409, 5.277, 8.172], [7.311, 9.736, 1.105]]}}, "structure_relaxed_by_dft": {"cubic_cell_side_angstrom": 10.493, "positions_angstrom": {"Al": [[4.571, 10.207, 8.168], [5.673, 6.289, 1.067], [1.125, 6.599, 8.578], [6.161, 8.932, 10.129], [8.821, 9.854, 0.084], [5.414, 1.905, 6.909], [4.266, 0.407, 0.701], [6.884, 1.527, 9.589], [8.955, 5.156, 8.009], [10.095, 1.964, 8.657], [8.983, 2.138, 0.769], [9.985, 0.913, 2.943], [0.761, 3.872, 6.855], [3.926, 8.548, 2.279], [1.259, 0.506, 0.652], [8.304, 7.581, 6.144], [2.487, 9.147, 5.453], [0.047, 4.752, 0.448], [9.869, 3.805, 3.719], [8.087, 2.688, 6.792], [2.338, 4.054, 4.627], [4.125, 7.584, 7.81], [2.74, 2.184, 8.849], [5.504, 9.239, 5.549], [3.629, 4.843, 7.593], [6.311, 6.963, 3.85]], "Ge": [[10.023, 10.408, 6.107], [5.943, 3.261, 1.624], [1.967, 7.2, 3.7], [9.263, 6.674, 3.297], [7.37, 2.273, 4.13], [1.302, 9.592, 8.571], [3.282, 4.445, 0.345], [0.826, 7.78, 0.973], [6.545, 10.396, 2.503], [5.994, 5.002, 6.261], [2.689, 1.08, 3.432], [8.357, 7.289, 9.648]], "O": [[9.529, 8.15, 0.386], [1.227, 2.54, 8.005], [9.123, 6.423, 5.025], [8.347, 6.863, 7.809], [5.531, 1.13, 1.767], [5.319, 8.577, 8.592], [7.733, 7.274, 2.838], [6.78, 1.971, 5.716], [4.338, 3.142, 0.937], [2.789, 1.194, 10.381], [2.802, 6.452, 8.165], [7.924, 0.758, 3.32], [0.902, 6.323, 10.387], [0.375, 8.142, 8.473], [1.683, 4.131, 0.903], [3.978, 8.581, 6.33], [7.228, 2.536, 0.562], [6.621, 7.83, 5.46], [2.455, 4.345, 6.387], [0.174, 7.636, 2.73], [8.59, 1.059, 9.727], [3.298, 3.878, 9.085], [9.453, 2.582, 2.484], [9.322, 1.21, 7.086], [3.022, 9.367, 8.595], [6.778, 2.287, 8.073], [2.403, 7.528, 1.884], [3.341, 8.359, 3.959], [3.958, 1.429, 7.877], [8.864, 9.176, 6.057], [3.354, 10.422, 2.222], [2.333, 5.52, 3.734], [4.895, 3.654, 6.675], [1.214, 1.134, 2.372], [7.878, 9.04, 9.287], [4.175, 5.909, 0.236], [0.596, 3.689, 4.979], [5.177, 7.207, 2.507], [6.721, 7.184, 10.445], [5.981, 5.418, 4.607], [5.569, 0.064, 6.699], [1.25, 7.898, 5.169], [9.825, 5.129, 2.482], [6.063, 3.016, 3.352], [2.819, 0.3, 4.949], [10.07, 3.096, 10.294], [5.537, 0.372, 9.7], [10.376, 0.501, 4.532], [3.071, 2.741, 3.75], [8.624, 3.254, 4.849], [1.152, 10.039, 6.796], [9.446, 3.436, 7.711], [0.497, 0.5, 9.371], [1.432, 9.279, 0.302], [6.527, 4.885, 1.539], [5.003, 6.035, 7.325], [9.771, 0.404, 1.229], [4.731, 9.12, 0.768], [9.011, 5.543, 9.831], [5.69, 9.61, 3.785], [7.543, 4.558, 6.94], [0.252, 5.417, 7.653], [7.301, 9.696, 1.091]]}}, "run_times": ["melt and quench on the learned potential PET-MAD-S 1.6 (with VASP's single points, to correct its pressure), 6 runs (96 to 104 atoms): 3,376 to 6,080 s each on 4 vCPUs (Intel Xeon).", "r²SCAN+rVV10 relaxation in VASP, 6 runs (96 to 104 atoms): 503 to 1,239 s each on 16 vCPUs (AMD EPYC).", "r²SCAN response to a field in VASP, 4 runs (96 to 104 atoms): 902 to 1,931 s each on 16 vCPUs (AMD EPYC, Intel Xeon).", "r²SCAN+rVV10 force constants in VASP, 4 runs (96 to 104 atoms): 709 to 1,228 s each on 16 vCPUs (AMD EPYC, Intel Xeon).", "r²SCAN+rVV10 elastic constants in VASP, 6 runs (96 to 104 atoms): 1,190 to 2,202 s each on 16 vCPUs (AMD EPYC, Intel Xeon).", "HSE06 levels in VASP, 4 runs (96 to 104 atoms): 183 to 347 s each on 16 vCPUs (AMD EPYC).", "r²SCAN optical spectrum in VASP, 4 runs (96 to 104 atoms): 500 to 898 s each on 16 vCPUs (AMD EPYC, Intel Xeon)."]}